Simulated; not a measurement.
{"formula": "AlTa3(PO4)6", "space_group": "R3", "property": "Seebeck coefficient against doping and temperature", "of": {"carriers": "holes"}, "method": {"name": "Boltzmann equation at a constant relaxation time, on HSE06's bands with spin–orbit coupling, as our own script fitted them to its levels and r²SCAN's", "program": "The DFT code and BoltzTraP2 26.3.1", "known_error": "In our only tests with gaps over 1 eV in r²SCAN, on three oxides and TiCoSb, whose gaps reach 2.2 eV, it fell short of all 14 measured coefficients, typically by a third."}, "notes": ["BoltzTraP2 interpolated the bands from 21 k-points that symmetry leaves distinct, and misses further points near the edges by about 5 meV.", "Each mass is that of one parabolic band with as many holes and the same conductivity or Seebeck coefficient.", "The values without an axis are for grains of all orientations side by side.", "While one sign of carrier conducts, the coefficient depends on how the relaxation time changes with energy, and not on its length. The second set of values has scattering in proportion to the density of states, which in doped crystals missed measurements by more, nearly always falling short, and sometimes had the wrong sign.", "Doping only moves the Fermi level in the static crystal's bands, which is crude at 10²¹ per cm³. Phonon drag and polarons are left out, and whether the crystal can be so doped or so heated isn't calculated.", "The remaining notes are on the crystal's structure and ground state.", "In a wide-gap oxide of Ti, V, Nb, Ta, Mo or W, the gap in r²SCAN is typically 0 to 15% below the measured edge of absorption, by our tests."], "caution": "Some of these results are doubtful; see the notes after them.", "values": {"net_doping_per_cm3": [1e+18, 1e+19, 1e+20, 1e+21], "seebeck_coefficient_microvolt_per_K": {"300 K": [709, 511, 317, 146], "600 K": [788, 590, 392, 196], "900 K": [814, 616, 417, 218]}, "seebeck_coefficient_with_scattering_by_density_of_states_microvolt_per_K": {"300 K": [606, 408, 215, 62], "600 K": [726, 528, 331, 146], "900 K": [777, 579, 381, 187]}, "seebeck_coefficient_by_axis_microvolt_per_K": {"a": {"300 K": [693, 495, 301, 127], "600 K": [773, 574, 376, 180], "900 K": [803, 605, 406, 207]}, "c": {"300 K": [787, 589, 395, 212], "600 K": [831, 632, 434, 232], "900 K": [838, 640, 441, 238]}}, "conductivity_over_relaxation_time_1e18_per_ohm_m_s": {"300 K": [0.0034, 0.033, 0.32, 2.4], "600 K": [0.0018, 0.018, 0.18, 1.6], "900 K": [0.0013, 0.013, 0.13, 1.2]}, "conductivity_over_relaxation_time_by_axis_1e18_per_ohm_m_s": {"a": {"300 K": [0.0042, 0.042, 0.4, 2.8], "600 K": [0.002, 0.02, 0.2, 1.7], "900 K": [0.0013, 0.013, 0.13, 1.2]}, "c": {"300 K": [0.0016, 0.016, 0.16, 1.6], "600 K": [0.0015, 0.015, 0.15, 1.4], "900 K": [0.0012, 0.012, 0.12, 1.2]}}, "fermi_level_below_the_valence_band_top_eV": {"300 K": [-0.15, -0.09, -0.03, 0.04], "600 K": [-0.38, -0.26, -0.14, -0.01], "900 K": [-0.61, -0.43, -0.26, -0.07]}, "conductivity_mass_in_electron_masses": {"300 K": [8.4, 8.4, 8.8, 12], "600 K": [15, 15, 16, 17], "900 K": [22, 22, 22, 24]}, "seebeck_mass_in_electron_masses": {"300 K": [5.3, 5.3, 5.4, 5.9], "600 K": [4.9, 4.9, 4.9, 4.6], "900 K": [4.0, 4.0, 4.0, 3.7]}, "highest_power_factor_over_relaxation_time_1e10_W_per_m_K2_s": {"300 K": 5.2, "600 K": 6.2, "900 K": 5.6}, "doping_at_that_power_factor_per_cm3": {"300 K": 7e+20, "600 K": 1e+21, "900 K": 1e+21}, "seebeck_coefficient_at_that_power_factor_microvolt_per_K": {"300 K": 169, "600 K": 196, "900 K": 218}, "gap_of_these_bands_eV": 5.28}, "structure": {"cell": {"a": 8.584, "c": 22.076}, "sites": [["Al", "3a", 0, 0, 0.0004], ["Ta", "3a", 0, 0, 0.2169], ["Ta", "3a", 0, 0, 0.4994], ["Ta", "3a", 0, 0, 0.7151], ["P", "9b", 0.0045, 0.7272, 0.1042], ["P", "9b", 0.0144, 0.296, 0.6083], ["O", "9b", 0.0183, 0.1975, 0.265], ["O", "9b", 0.0324, 0.2005, 0.5517], ["O", "9b", 0.0357, 0.8303, 0.7633], ["O", "9b", 0.0415, 0.844, 0.0501], ["O", "9b", 0.1641, 0.6927, 0.8294], ["O", "9b", 0.1668, 0.4674, 0.329], ["O", "9b", 0.1645, 0.6966, 0.1156], ["O", "9b", 0.1799, 0.4722, 0.6177]], "relaxed_in": "r²SCAN", "starting_structure": "a guess, made by putting other elements into another crystal's structure, and relaxing or resizing it with learned potentials"}, "ground_state": {"method": "r²SCAN", "program": "dft", "energy_above_hull_meV_per_atom": 0, "magnetic_order": "none"}, "notes_on_the_results": {"notes": ["The holes are so heavy that they may hop rather than move in bands, which the calculation assumes.", "The bands are r²SCAN's, corrected by a fit to HSE06's own levels at 23 k-points. Near the edges the fit misses a point that is left out of it by about 1 meV, on average.", "The bands have a gap of 5.28 eV, against a gap of 4.13 eV in r²SCAN with spin–orbit coupling.", "Within 0.3 eV of their top, the valence bands have maxima at Γ (one valley), at Γ (one valley, 0.06 eV lower) and at Γ (one valley, 0.08 eV lower).", "The highest power factor is sought among the dopings of 10¹⁷ to 10²¹ per cm³ that give the coefficient the carriers' own sign, and leave the Fermi level within 0.5 eV of the gap. At 600 and 900 K it is still rising at one of those limits."]}, "run_times": {"this_property": ["r²SCAN+SOC single point with band energies, 4 runs (34 atoms, 25 k-points): from 13 s (bands at 4 k-points) to 1.9 min (bands at 31 k-points) on 16 vCPUs, summing to 2.7 min.", "Gaussian-process model of a hybrid's correction to the bands, 3 runs: 1 to 2 s each on 4 vCPUs (AMD EPYC), summing to 4 s.", "HSE06+SOC single point with band energies, 3 runs (34 atoms, 2×2×2 k-mesh, light settings): from 2.2 min (bands at 1 k-point) to 7.6 min (bands at 9 k-points) on 32 vCPUs (Intel Xeon), summing to 16 min.", "BoltzTraP2, band interpolation and Boltzmann transport (34 atoms, 46 bands, 21 irreducible k-points): 12 s on 4 vCPUs (AMD EPYC).", "BoltzTraP2, band interpolation and search for valleys (34 atoms, 46 bands, 21 irreducible k-points): 4 s on 4 vCPUs (AMD EPYC).", "Together these used 9.3 vCPU-hours."]}}